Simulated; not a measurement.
{"formula": "SrIrPdGaSn", "space_group": "P4/nmm", "property": "surface energy and work function", "of": {"face": "(0 0 1)", "terminations": ["Sr, with Ir at 1.39 Å beneath it as cut", "Sn, with 2 Pd at 1.39 Å beneath it as cut"]}, "method": {"name": "r²SCAN on a slab", "program": "dft", "known_error": "In our r²SCAN tests, work functions were 0.2 eV too low on average and up to 0.7 (37 faces of 16 crystals), and five elements' mean surface energies within 21% of measurement; compounds' are untested."}, "notes": ["The surface stress is rough: in our test on one face of a metal, it went from 0.8 to 1.9 N/m with the mesh and the thickness.", "The cut breaks 19.2 Sr–Pd (3.49 Å), 19.2 Sr–Sn (3.46 Å) and 4.8 Ir–Sn (2.63 Å) bonds per nm², for the two new faces together.", "The slab's two sides differ, so its energy and stress are their means, and any pair of numbers is in the order of the terminations.", "The slab is bare and stoichiometric. A learned potential (PET-OMat) chose its cut and starting positions, from which r²SCAN relaxed it, with its middle held. A reconstruction may have been missed, and no other thickness was tried.", "The values leave out spin–orbit coupling."], "structure": {"origin_choice": 2, "cell": {"a": 4.565, "c": 10.191}, "sites": [["Sr", "2c", 0.25, 0.25, 0.2585], ["Ir", "2c", 0.25, 0.25, 0.6055], ["Pd", "2a", 0.75, 0.25, 0], ["Ga", "2b", 0.75, 0.25, 0.5], ["Sn", "2c", 0.25, 0.25, 0.8634]], "relaxed_in": "r²SCAN", "starting_structure": "a calculated one from the Open Quantum Materials Database", "slab": {"atoms": 20, "thickness_A": 20.4, "surface_cell": {"a": 4.57, "b": 4.57, "gamma": 90.0}}}, "values": {"mean_surface_energy_J_per_m2": 1.01, "work_function_eV": [2.22, 4.33], "mean_tensile_surface_stress_averaged_over_directions_N_per_m": 1.3, "outer_atoms_move_out_from_slab_middle_A": [{"Sr": -0.16}, {"Sn": -0.09}]}, "ground_state": {"method": "r²SCAN", "program": "dft", "energy_above_hull_meV_per_atom": 47, "magnetic_order": "none"}, "notes_on_the_results": {"notes": ["Another cut of this face gives 1.16 J/m², as the mean of its two sides."]}, "run_times": {"this_property": ["The learned potential PET-OMat, first guess at the structure, which DFT may not use (10 atoms): 8 s on 4 vCPUs (AMD EPYC).", "The learned potential PET-OMat, screening and relaxations of candidate slabs, 3 runs (at most 112 atoms): from 82 s (1 face) to 9.2 min (13 faces) on 16 vCPUs (AMD EPYC), summing to 12 min.", "r²SCAN relaxation in a fixed cell, 5 runs (cell with vacuum): from 45 s (20 atoms, 64 k-points, 4 steps) to 1.8 min (30 atoms, 32 k-points, 6 steps) on 16 vCPUs (Intel Xeon), summing to 6.5 min.", "r²SCAN single point, 9 runs: from 21 s (10 atoms, 1,008 k-points) to 2.8 min (40 atoms, 72 k-points, cell with vacuum) on 16 vCPUs (Intel Xeon), summing to 9.3 min.", "Together these used 7.5 vCPU-hours.", "These runs were for 5 cuts of its faces together."]}}